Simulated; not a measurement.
{"formula": "Sb3O2S3", "space_group": "I4/mmm", "property": "optical response and colour of a metal", "method": {"name": "r²SCAN+rVV10", "program": "dft", "known_error": "In our tests on 21 metals, its reflectance near 633 nm missed the measured one by 4 percentage points in the median, but by 19 to 28 in copper, TiN and AuAl₂, and in an earlier test by 38 in VN."}, "notes": ["The spectrum is that of independent particles, without local fields or spin–orbit coupling. The free electrons' damping isn't calculated, but taken as 0.1 eV. The transitions between bands are smeared by 0.1 eV, and their lifetimes, which would smooth peaks and dips, are left out.", "A reflectance is a flat surface's at normal incidence, and the colour is that of its mirror reflection in daylight. They and ε are means over polarisations. The film is free-standing and has that mean ε, and the sunlight is AM1.5G. The sphere is far smaller than the wavelength, and a value for a range is a mean over photon energy. The dip is the lowest clear local minimum from 390 to 750 nm, and its place is only rough.", "Local fields would change ε most for light polarised perpendicular to its layers."], "caution": "Some of these results are doubtful; see the notes after them.", "structure": {"cell": {"a": 3.828, "c": 41.307}, "sites": [["Sb", "4e", 0, 0, 0.0562], ["Sb", "4e", 0, 0, 0.2055], ["Sb", "4e", 0, 0, 0.3846], ["O", "8g", 0, 0.5, 0.0858], ["S", "4e", 0, 0, 0.1472], ["S", "4e", 0, 0, 0.2881], ["S", "4e", 0, 0, 0.4752]], "relaxed_in": "r²SCAN+rVV10", "starting_structure": "a guess, made by putting other elements into another crystal's structure, and relaxing or resizing it with learned potentials"}, "values": {"unscreened_plasma_energy_of_free_electrons_eV": null, "polarisation_of_plasmon_and_onset": "none, as they are those of the mean ε", "lowest_plasmon_eV": null, "interband_onset_eV": null, "reflectance_percent": {"450 nm": 33, "550 nm": 43, "633 nm": 48, "650 nm": 50}, "permittivity_at_633_nm": {"ε1": 2.5, "ε2": 13}, "dip_in_reflectance": {"wavelength_nm": 470, "reflectance_percent": 32}, "interband_ε2": {"0.5 eV": 17, "0.75 eV": 11, "1 eV": 9.2, "1.25 eV": 10, "1.5 eV": 19, "2 eV": 12, "3 eV": 8.4, "5 eV": 12}, "colour_CIELAB": {"L*": 71, "a*": 2, "b*": 11, "C*": 12}, "sunlight_absorbed_by_an_opaque_piece_percent": 57, "daylight_through_a_10_nm_film_percent": 39, "width_of_hyperbolic_range_eV": 0.0, "absorption_of_a_small_sphere_in_water_um2_per_um3": {"400 to 700 nm": 13, "700 to 1350 nm": 2.1}, "mean_interband_ε2_from_800_to_2500_nm": 12}, "ground_state": {"method": "r²SCAN+rVV10", "program": "dft", "energy_above_hull_meV_per_atom": 110, "magnetic_order": "none"}, "notes_on_the_results": {"notes": ["In this method it is a semimetal, whose few free carriers depend on how the Fermi level is smeared. Their plasma energy comes out about 0.2 eV (0.2 across c and 0.0 along c), which is too rough to count as a value, and the plasmon gets none either.", "Up to 8 eV, the mean ε₂ of the transitions between bands has local peaks of 18 at 0.5 eV, 25 at 1.7 eV and 13 at 4.6 eV. It is already over 1 at 0.3 eV, the lowest energy that is looked at, so no onset is given.", "At 633 nm, by axis, ε is −3.0 + 17i across c and 13 + 4.4i along c. Depending on the polarisation, it reflects 55% across c and 34% along c, a contrast of 21 points.", "Between 0.5 and 5 eV, a small sphere of it in water absorbs with its most prominent peak at 2.40 eV, where its cross-section for each volume is 17 μm² per μm³ and ε is 0.64 + 9.5i for the polarisation that absorbs most. By 5 eV that cross-section has risen further, to 36. The sphere's plasmon needs ε₁ near −3.5 and a small ε₂.", "From 5.02 eV to 5.53 eV, ε₁ is negative for one polarisation and positive for another, and that is the widest of several such stretches. But to count as hyperbolic it has to be larger in size than ε₂ in both, and no such range is 0.05 eV wide. Within that stretch it comes nearest at 5.29 eV, where ε is −2.2 + 12i across c and 2.8 + 14i along c.", "The remaining notes are on the crystal's structure and ground state.", "The ground state's bands, in r²SCAN+rVV10, touch or overlap only slightly, and that functional can close a real gap."]}, "run_times": {"this_property": ["r²SCAN+rVV10 single point with independent-particle optics (16 atoms, 256 k-points, 128-point k-mesh for the optics, 163 bands, k·p interpolation between the k-points): 28 s on 16 vCPUs (AMD EPYC)."]}}